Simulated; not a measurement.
{"fragment": "HCl", "formula": "HCl", "face": "D0₂₃-ZrAl₃(110)", "about": "Part of a network of reactions for the thermal atomic layer deposition of ZrAl3 on itself. The slab was cut from the crystal at rev-vdW-DF2's lattice (a = 4.007, c = 17.296 Å), and is 8.6 Å thick, with its lowest 57% of atoms held and Al outermost. In rev-vdW-DF2 it had the lowest surface energy of 26 endings of 5 low-index faces that aren't polar, each in its smallest cell, at chemical potentials midway between those of the film's equilibria with its two neighbouring solids. In rev-vdW-DF2's tests of this slab with Cl, CO and an adatom, a finer k-mesh than the energies' moved an energy of adsorption by up to 0.03 eV (1.9%), a wider cell (where the site was the same) by 0.01 eV (0.7%), and more held layers by 0.05 eV (3.6%), where the percentages are of those energies' mean size. The film is taken to be this form of the crystal, though it may grow in another, or be amorphous.", "method": "Plane-wave PAW DFT. rev-vdW-DF2 made the structures and vibrations, from starts that learned potentials proposed, and r²SCAN+rVV10, optB88-vdW and RPBE are single points on those structures. optB88-vdW is close kin to rev-vdW-DF2, so their agreement shows little, and RPBE has no dispersion, so it binds large fragments too weakly. A star marks what is adsorbed. Each fragment is alone in its cell on a clean face, where a film that grows is crowded and rough. Energies are electronic, with no zero-point energy unless they say so. The slab is Al66Zr18, with its lowest 48 atoms held, in a cell of 1.47 nm² by 25 Å, with a dipole correction. Its k-mesh is 2×2 shifted for structures and 3×3 shifted for energies, which are extrapolated from a Gaussian smearing of 0.2 eV. Each energy had a search for lower electronic states. rev-vdW-DF2's also tested for a magnet, and the other methods have spin only where it found one. Free molecules and solids were relaxed in rev-vdW-DF2 too, in cells and meshes of their own, and each method has one cutoff for them and the slab. Atoms count as bonded within 1.22 times the sum of their covalent radii plus 0.1 Å, and hollows of different stacking aren't told apart. Wavenumbers are with the slab held still, so by the reduced mass the stretch of a bond to one of its atoms is too low, by up to about half where that atom is much the lighter.", "search": "The learned potential PET-MAD relaxed 32 starts, which were made by docking it at random sites. It then tried 16 changes to the lowest. Another learned potential relaxed 48 more starts. DFT relaxed 5 of the proposed structures.", "known_errors": ["Against 9 binding energies of H, O and small molecules on Ru, Rh and Ir, derived from measurements, the mean absolute error was 0.33 eV (29% of the mean size) in rev-vdW-DF2, 0.49 (43%) in r²SCAN+rVV10, 0.33 (29%) in optB88-vdW and 0.29 (25%) in RPBE. In rev-vdW-DF2, all of them were too strong. RPBE's error is mostly that of NH₃ and two alkanes, which it binds too weakly or not at all. In rev-vdW-DF2, 7 differences between them of over 0.2 eV (0.61 on average) were 25% off, and 100% had the right sign. So rev-vdW-DF2 missed our pass mark (0.2 eV and 25%, with differences under 50% off and 85% right in sign). Trends between faces are barely tested. No measured case had a halogen, a precursor or a large ligand, or was on Mo or a compound.", "A random 75 early fragments were searched again, about three times as hard and from another seed. In rev-vdW-DF2 that found a state over 0.1 eV lower (3% of a mean formation energy) in 6 of them, by at most 0.8 eV. The larger ones among them had had about 50 to 65 starts on PET-MAD, where later ones have 112."], "first_starts_that_became_something_else_on_PET-MAD": {"Cl* + H*": 5}, "adsorption_energy_eV": {"reaction": "HCl(g) → HCl*", "rev-vdW-DF2": -0.26, "r²SCAN+rVV10": -0.25, "optB88-vdW": -0.29, "RPBE": -0.04, "range": "0.25 eV, 119% of their mean size (0.04 eV without RPBE)", "signs": "agree"}, "desorption": {"about": "Whole, by detailed balance with an ideal gas, assuming that every collision sticks with no barrier, on 15 sites a nm². It may react sooner. The adsorbate's atoms vibrate harmonically on a rigid slab, with imaginary modes and those under 50 cm⁻¹ raised to that, which understates the entropy of what is loosely bound.", "°C": [200, 300, 400], "rev-vdW-DF2_zero_point_change_on_adsorbing_eV": 0.01, "free_energy_of_adsorption_at_10_Pa_eV": {"rev-vdW-DF2": [0.67, 0.85, 1.04], "r²SCAN+rVV10": [0.68, 0.86, 1.05], "optB88-vdW": [0.64, 0.83, 1.01]}, "log10_rate_constant_per_s": {"rev-vdW-DF2": [11.2, 11.6, 11.8], "r²SCAN+rVV10": [11.3, 11.7, 11.9], "optB88-vdW": [11.0, 11.4, 11.6], "range": [0.3, 0.3, 0.3]}, "unbound_at_this_structure_or_too_weakly_bound_for_a_rate_in": ["RPBE"]}, "in_rev-vdW-DF2": {"bonded": "no bond to the slab", "bonds_to_the_slab_Å": "none, and the nearest contact is 3.04 Å", "own_bonds_Å": {"Cl1–H2": 1.32}, "bader_charge_e": -0.11, "bader_charges_e": {"Cl1": -0.35, "H2": 0.24}, "work_function_eV": {"clean": 4.21, "with_it": 4.47}, "largest_move_of_a_slab_atom_Å": 0.01, "wavenumbers_cm-1": "5 23 57 189 235 2448", "structure_Å": "Cl1 0.00 0.00 2.98; H2 -0.16 0.27 1.70"}, "run_times": ["a search for a fragment's poses with the learned potential PET-MAD (86 atoms): 118 s on 16 vCPUs (AMD EPYC).", "relaxations with a learned potential, and not DFT (86 atoms): 4 s on one shared H100.", "rev-vdW-DF2 relaxation of a slab, 6 runs (84 to 86 atoms): 34 to 304 s each on 16 vCPUs (AMD EPYC, Intel Xeon).", "rev-vdW-DF2 single point on a slab, with a search for lower electronic states, 3 runs (84 to 86 atoms): 63 to 451 s each on 16 vCPUs (AMD EPYC, Intel Xeon).", "r²SCAN+rVV10 single point on a slab, with a search for lower electronic states, 2 runs (84 to 86 atoms): 99 to 135 s each on 16 vCPUs (AMD EPYC).", "optB88-vdW single point on a slab, with a search for lower electronic states, 2 runs (84 to 86 atoms): 47 to 56 s each on 16 vCPUs (AMD EPYC).", "RPBE single point on a slab, with a search for lower electronic states, 2 runs (84 to 86 atoms): 31 to 37 s each on 16 vCPUs (AMD EPYC, Intel Xeon).", "rev-vdW-DF2 force constants of an adsorbate by finite differences in the DFT code (86 atoms): 132 s on 16 vCPUs (AMD EPYC)."]}